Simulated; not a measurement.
{"formula": "YRh4O8", "space_group": "R-3m", "property": "magnetic ordering temperature, exchange couplings and magnons", "method": {"name": "r²SCAN linear response, with a classical Monte Carlo", "program": "The DFT code and UppASD 6.0.2", "known_error": "Our tests had too few crystals with such spins to give its error, but a weak ferromagnet's temperature can be over ten times too high."}, "notes": ["These values belong to the calculated collinear order, which may well not be the real one, and another order would have others.", "The spins are turned slightly, with all the electrons free to relax, and the energy is mapped on E = −Σ J e·e over pairs of unit vectors, so a positive J favours parallel spins.", "The response is on a k-mesh of 512 points, with 142 empty bands and a smearing of 0.1 eV.", "The Curie–Weiss temperature is much rougher than an ordering temperature, and can have the wrong sign where couplings compete.", "An element's sites are numbered as they come in the structure.", "The remaining notes are on the crystal's structure and ground state.", "Without a U, r²SCAN can turn an insulating oxide or halide with moments into a metal.", "r²SCAN can give a metal moments that are too large, or that the real one lacks, and can choose the wrong order."], "caution": "Some of these results are doubtful; see the notes after them.", "values": {"curie_temperature_K": null}, "structure": {"cell": {"a": 6.14, "c": 15.187}, "sites": [["Y", "3a", 0, 0, 0], ["Rh", "3b", 0, 0, 0.5], ["Rh", "9d", 0.5, 0, 0.5], ["O", "6c", 0, 0, 0.2264], ["O", "18h", 0.1656, 0.8344, 0.0984]], "relaxed_in": "r²SCAN", "starting_structure": "a calculated one from the Alexandria database"}, "ground_state": {"method": "r²SCAN", "program": "dft", "energy_above_hull_meV_per_atom": 100, "magnetic_order": "ferromagnetic", "kind_of_order_is_decided_in_this_method": false}, "notes_on_the_results": {"notes": ["None of the figures below is given as a value, since its spins lie on molecules or small clusters, whose atoms turn together, and the model takes each atom for a spin of its own.", "An oxide or a halide without a gap is often a false metal, whose couplings can be far from the real crystal's.", "In this calculation it has a gap of only 0.08 eV. That is judged on a k-mesh, between whose points so narrow a gap may close. Its spins are Rh2 0.19 and O1 0.22 μB, with what they induce around them.", "The chief couplings in meV, each with the first atom's number of such neighbours: Rh2–O1 +8.0 (2 at 1.99 Å), +0.9 (4 at 4.78 Å); Rh2–Rh2 +2.4 (4 at 3.07 Å), −0.15 (4 at 5.32 Å), 0.00 (6 at 6.18 Å); O1–O1 +1.5 (3 at 3.98 Å), +0.32 (6 at 6.14 Å).", "All of one atom's couplings add up to: Rh2 +28.7, O1 +36.0 meV. The model fades them out between 7 and 14 Å, and each sum is of the faded ones, though the chief couplings are given whole.", "This order isn't quite stable in the model, but cooling it in UppASD finds nothing that is lower by a thousandth of its energy.", "In a classical Monte Carlo (UppASD) it orders at 59 K, against 124 K in mean field. In one direction its order has next to no stiffness, since its layers or chains are hardly coupled or since couplings cancel, and a lone layer or chain of such spins never quite orders. So the Monte Carlo's figure is only an estimate: the temperature at which the order spreads across the finite sample that was simulated, or across one of its layers. Whether and where the real crystal orders would depend on its anisotropy and on quantum fluctuations, which are left out. The Curie–Weiss temperature is +123 K for these classical spins.", "Since this order isn't stable in the model, it has no magnons.", "The remaining notes are on the crystal's structure and ground state.", "The magnetic order is undecided, since a rougher run with opposed spins, which are slight within the atomic spheres, ended near or below parallel spins and wasn't followed up."]}, "run_times": {"this_property": ["r²SCAN single point (13 atoms, 108 k-points, spin-polarised, light settings): 11 s on 4 vCPUs (Intel Xeon).", "r²SCAN single point with exchange couplings (13 atoms, 8×8×8 k-mesh, spin-polarised): 40 min on 16 vCPUs (Intel Xeon).", "UppASD, classical Heisenberg Monte Carlo temperature scan with the model's ground state (5 spins and 878 couplings per cell, supercells of some thousands of spins): 51 s on 16 vCPUs (AMD EPYC).", "Together these used 11 vCPU-hours."]}}